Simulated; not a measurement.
{"formula": "YCoSn", "space_group": "Pnma", "property": "surface energy and work function", "of": {"face": "(1 0 0)", "termination": "Y, with Co at 1.00 Å beneath it as cut"}, "method": {"name": "r²SCAN on a slab", "program": "dft", "known_error": "In our r²SCAN tests on four faces of Fe and Ni, work functions were 0.25 to 1.0 eV too low, and Fe's mean surface energy matched measurement; other magnets' are untested."}, "notes": ["The slab was started in the crystal's magnetic order, and no other was tried at the face.", "The surface stress is rough: in our test on one face of a metal, it went from 0.8 to 1.9 N/m with the mesh and the thickness.", "The moments are sizes, for each element's outermost atoms, however deep those lie. Each is within a sphere whose radius is about 0.4 of its atom's shortest bond, so a change in that bond at the face changes the value by that alone.", "The cut breaks 17.5 Y–Co (2.97 to 3.69 Å), 17.5 Y–Sn (3.18 to 3.30 Å), 5.8 Co–Sn (2.71 Å) and 5.8 Y–Y (3.73 Å) bonds per nm², for the two new faces together.", "The slab is bare and stoichiometric. A learned potential (PET-OMat) chose its cut and starting positions, from which r²SCAN relaxed it. A reconstruction may have been missed, and no other thickness was tried.", "The values leave out spin–orbit coupling.", "The remaining notes are on the crystal's structure and ground state.", "r²SCAN puts the magnetic metals Cr, Fe and Co too low in energy beside many of their compounds, so one that has been made can seem unstable, most of all where that element is among its competing phases.", "A non-collinear magnetic order, of which none was calculated, may be lower.", "r²SCAN can give a metal moments that are too large, or that the real one lacks, and can choose the wrong order."], "structure": {"cell": {"a": 7.365, "b": 4.586, "c": 7.486}, "sites": [["Y", "4c", 0.0227, 0.25, 0.2116], ["Co", "4c", 0.3421, 0.25, 0.9329], ["Sn", "4c", 0.2082, 0.25, 0.602]], "relaxed_in": "r²SCAN", "starting_structure": "a calculated one from the Materials Project", "slab": {"atoms": 24, "thickness_A": 14.7, "surface_cell": {"a": 4.59, "b": 7.49, "gamma": 90.0}}}, "values": {"surface_energy_J_per_m2": 1.41, "work_function_eV": 2.51, "tensile_surface_stress_averaged_over_directions_N_per_m": 1.0, "outer_atoms_move_out_from_slab_middle_A": {"Y": -0.25}, "moment_within_spheres_of_topmost_atoms_μB": {"Co": 1.63}, "their_moment_within_spheres_in_the_crystal_μB": {"Co": 1.64}}, "ground_state": {"method": "r²SCAN", "program": "dft", "energy_above_hull_meV_per_atom": 66, "magnetic_order": "antiferromagnetic"}, "run_times": {"this_property": ["The learned potential PET-OMat, first guess at the structure, which DFT may not use (12 atoms): 10 s on 4 vCPUs (Intel Xeon).", "The learned potential PET-OMat, screening and relaxations of candidate slabs, 3 runs (at most 96 atoms): from 34 s (1 face) to 3.8 min (14 faces) on 16 vCPUs, summing to 5.2 min.", "r²SCAN relaxation in a fixed cell, 4 runs (24 atoms, spin-polarised, cell with vacuum, 6 steps): from 81 s to 2.0 min (both of those: 40 k-points) on 16 vCPUs (AMD EPYC), summing to 6.9 min.", "r²SCAN single point, 7 runs (spin-polarised): from 54 s (12 atoms, 864 k-points) to 2.7 min (24 atoms, 96 k-points, cell with vacuum) on 16 vCPUs (AMD EPYC), summing to 12 min.", "Together these used 6.4 vCPU-hours.", "These runs were for 4 cuts of its faces together."]}}